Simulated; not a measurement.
{"formula": "K2TlLaF8", "space_group": "P2/m", "property": "effective masses", "method": {"name": "r²SCAN without spin–orbit coupling or phonons, as the bare bands' conductivity masses, averaged over each edge's carriers at 300 K", "program": "The DFT code and BoltzTraP2 26.3.1", "known_error": "We have no test on bands as narrow as its holes', whose masses depend strongly on the functional, and whose real carriers often hop as small polarons, while in our tests the electrons' masses of 12 semiconductors were 8% off HSE06's."}, "notes": ["A carrier's mass is the harmonic mean over directions.", "The distance to the next band is the least at one k-point, among the states within 0.1 eV of the edge.", "Values are capped at 50 mₑ. A heavier mass is only rough, and the interpolation's noise can make it far too light.", "Coordinates of k are in the reciprocal axes of the conventional cell.", "The remaining notes are on the crystal's structure and ground state.", "The gap of a halide in r²SCAN is typically 25 to 35% too narrow, by our tests."], "values": {"electron_mass_mₑ": 1.2, "electron_masses_by_direction_mₑ": {"along a": 0.78, "along b": 1.6, "along c": 1.7}, "electron_density_of_states_mass_mₑ": 1.2, "effective_density_of_conduction_states_at_300_K_per_cm3": 3.4e+19, "conduction_bottom_at": "Γ", "distance_to_the_next_conduction_band_eV": 3.3, "hole_mass_mₑ": 5.7, "hole_masses_by_direction_mₑ": {"along a": 3.1, "along b": 5.1, "along c": "over 50"}, "hole_density_of_states_mass_mₑ": 7.4, "effective_density_of_valence_states_at_300_K_per_cm3": 5e+20, "valence_top_at": "zone-boundary point k = (0.5, 0, 0)", "distance_to_the_next_valence_band_eV": 0.05}, "structure": {"cell": {"a": 3.96, "b": 7.904, "c": 6.179, "beta": 90.94}, "sites": [["K", "2i", 0, 0.2382, 0], ["Tl", "1g", 0.5, 0, 0.5], ["La", "1h", 0.5, 0.5, 0.5], ["F", "2m", 0.0157, 0, 0.2977], ["F", "2n", 0.0019, 0.5, 0.7225], ["F", "4o", 0.4906, 0.237, 0.7098]], "relaxed_in": "r²SCAN", "starting_structure": "a calculated one from the Alexandria database"}, "ground_state": {"method": "r²SCAN", "program": "dft", "energy_above_hull_meV_per_atom": 47, "magnetic_order": "none"}, "notes_on_the_results": {"notes": ["Holes, whose edge lies at the zone-boundary point k = (0.5, 0, 0): 3.07 mₑ along a, 5.09 along b and 180 along c, with a harmonic mean of 5.68. Their density-of-states mass, with all bands and valleys, is 7.38 mₑ. At the edge's own wavevector, the next band lies 0.16 eV lower. Among the states within 0.1 eV of the edge, that vertical distance falls to about 0.05 eV."]}, "run_times": {"this_property": ["r²SCAN single point with band energies, 5 runs (12 atoms, 48 k-points): from 7 s (bands at 90 k-points) to 14 s (bands at 320 k-points) on 16 vCPUs (Intel Xeon), summing to 47 s.", "BoltzTraP2, band interpolation and Boltzmann transport (12 atoms, 7 bands, 588 irreducible k-points): 7 s on 4 vCPUs (Intel Xeon).", "Together these used 13 vCPU-minutes."]}}